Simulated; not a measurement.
{"formula": "AlGeP", "space_group": "P3m1", "property": "surface energy and band edges", "of": {"face": "(1 0 -1 1)", "terminations": ["half a plane of Al, with Ge at 0.26 Å beneath it as cut", "half a plane of Al, with P at 0.79 Å beneath it as cut"]}, "method": {"name": "r²SCAN on a slab", "program": "dft"}, "notes": ["The cut leaves half of one plane on each side, and a face that ends in a whole plane can have very different values.", "The cut breaks 7.5 Al–P (2.36 to 2.40 Å) and 5.0 Ge–Ge (2.42 Å) bonds per nm², for the two new faces together.", "The slab's two sides differ, so its energy and stress are their means, and any pair of numbers is in the order of the terminations.", "The slab is bare and stoichiometric. A learned potential (PET-OMat) chose its cut."], "caution": "Some of these results are doubtful; see the notes after them.", "values": {"mean_surface_energy_J_per_m2": null, "ionisation_energy_eV": null, "electron_affinity_eV": null}, "structure": {"cell": {"a": 3.92, "c": 9.641}, "sites": [["Al", "1a", 0, 0, 0], ["Al", "1b", "1/3", "2/3", 0.3268], ["Ge", "1a", 0, 0, 0.7411], ["Ge", "1c", "2/3", "1/3", 0.6521], ["P", "1b", "1/3", "2/3", 0.0816], ["P", "1c", "2/3", "1/3", 0.4067]], "relaxed_in": "r²SCAN", "starting_structure": "a calculated one from the Alexandria database", "slab": {"atoms": 84, "thickness_A": 22.4, "surface_cell": {"a": 7.84, "b": 10.41, "gamma": 79.1}}}, "ground_state": {"method": "r²SCAN", "program": "dft", "energy_above_hull_meV_per_atom": 63, "magnetic_order": "none"}, "notes_on_the_results": {"notes": ["As cut, the slab has an electric field inside, from a polar cut or from charge that passes between its sides, and it wasn't relaxed. Another termination of this face needn't have one. Such a field tilts a slab's levels, and makes its energy depend on its thickness. So its figures are unreliable, and none is given as a value.", "The remaining notes are on the crystal's structure and ground state.", "At its size, the gap in r²SCAN is typically 20 to 40% too narrow, by our tests, and can be under half the real one."], "on_the_method": {"known_error": "None applies, since it gives no value."}}, "run_times": {"this_property": ["The learned potential PET-OMat, first guess at the structure, which DFT may not use (6 atoms): 6 s on 4 vCPUs (AMD EPYC).", "The learned potential PET-OMat, screening and relaxations of candidate slabs, 6 runs (at most 128 atoms): from 29 s (1 face) to 4.8 min (14 faces) on 16 vCPUs, summing to 9.7 min.", "r²SCAN relaxation in a fixed cell, 8 runs (cell with vacuum): from 23 s (36 atoms, 6 k-points, 6 steps) to 4.7 min (84 atoms, 20 k-points, 8 steps) on 16 vCPUs (AMD EPYC), summing to 15 min.", "r²SCAN single point, 23 runs: from 14 s (18 atoms, 196 k-points, cell with vacuum) to 4.0 min (84 atoms, 42 k-points, cell with vacuum) on 16 vCPUs (AMD EPYC), summing to 34 min.", "r²SCAN single point, 8 runs: from 6 s (6 atoms, 108 k-points) to 63 s (6 atoms, 1,764 k-points) on 4 vCPUs (AMD EPYC), summing to 2.6 min.", "r²SCAN single point (6 atoms, 270 k-points): 20 s on 4 vCPUs (Intel Xeon 6975P-C).", "r²SCAN single point with band energies, 2 runs (bands at 17 k-points, cell with vacuum): 65 s (54 atoms, 15 k-points) and 4.6 min (84 atoms, 42 k-points) on 16 vCPUs (AMD EPYC).", "r²SCAN single point with band energies, 2 runs (6 atoms, bands at 1 k-point): 5 s (81 k-points) and 6 s (144 k-points) on 4 vCPUs (AMD EPYC).", "HSE06 single point, 4 runs: from 9 s (6 atoms, 144 k-points) to 3.1 min (60 atoms, 6 k-points, cell with vacuum) on 16 vCPUs (AMD EPYC), summing to 7.5 min.", "Together these used 20 vCPU-hours.", "These runs were for 8 cuts of its faces together."]}}